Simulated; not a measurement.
{"what": "The passage of one H₂ molecule from the gas through graphene with a divacancy whose 4 rim atoms each carry one H.", "series": ["Gases through graphene with a divacancy whose 4 rim atoms each carry one H (the gas changes)", "H₂ through openings in graphene (the opening changes)"], "method": "Plane-wave PAW DFT in VASP 6.6.1, with Gaussian smearing of 0.05 eV, and a correction of the energy for the cell's dipole. Structures, and every value that names no other method, are from r²SCAN+rVV10 on a shifted 2×2 k-mesh, at its own lattice constant. Structures, paths and vibrations are on quicker settings (450 eV, coarser grids and softer datasets), and the values under energies are single points at 500 eV. At each minimum and top the next lower total moment was tried too. So was the next higher, if the free guest and the empty sheet have that much, if moments were opposed, or if the gap for turning a spin was under 1.2 eV. Where a low-lying state had two or more unpaired electrons on separate atoms, one start with those opposed was tried as well. The values of HSE06+D3(BJ), rev-vdW-DF2, RPBE+D3(0) are single points at those structures, from r²SCAN+rVV10's lowest spin state and any of another total within 0.4 eV, and not their own minima or saddles. D3 is added by the library dftd3, with no three-body term. Each value under energies includes the change that r²SCAN+rVV10 gave on a shifted 4×4 k-mesh. The periodic cell is neutral, with one guest, and the sheet free-standing, with no substrate or field. Spin is collinear, with no spin–orbit coupling. Energies are static, with no zero-point or thermal terms, except where they say so.", "search": "The learned potential PET-MAD-S 1.6 proposed the structures. It relaxed the gas from 36 random places and turns within the sheet, each at a fixed height and within 2.1 Å of the defect's middle, and from ten above it. From 1 of the lowest of those in which the gas and the sheet stayed whole, it pulled the gas out to both sides, which gave 1 whole way through. r²SCAN+rVV10 followed the lowest from end to end, by our own optimiser: each image was relaxed across the path, with a spring to its proposed place, and the saddles of any highest humps were then converged with no spring. A saddle's order was tested only in the gas's own vibrations. Minima were relaxed in r²SCAN+rVV10 with every atom free and the cell fixed. No way was tried on which the gas comes out in pieces or changes atoms with the sheet, and reactions weren't searched for, so a lower route or minimum may exist.", "lab_check": "This kind missed four of its five marks against measurements, in r²SCAN+rVV10, one of them only for want of two rates. The barriers out of bilayer silica's cage for Ar, Kr and Xe are 1% under, 11% over and 22% over those that we infer from release temperatures on Ru (Zhong et al., Adv. Funct. Mater. 29, 1806583), so their rise from Ar to Xe is 57% too steep. Ten wells on graphene are 19% deeper in all than values scaled from graphite's, and neon's twice as deep. Three wells' heights are within 4%. Of twelve measured limits on rates through perfect sheets, ten are met, and for two we have no rate. We found no measured barrier for a known vacancy, boundary or hole, so those are unchecked.", "known_errors": "The search can miss a lower path or minimum. Eight random cases were searched again, harder and from another seed: seven gave the same within 2 meV, and one a top 16% higher. In cells 1.8 times as large, three cases on graphene and h-BN had tops and wells within 7%. The other functionals are at the main one's lattice constant, so part of their spread is strain. In graphene and h-BN, RPBE gains about 0.8 eV for each Å by which the sheet's bonds lengthen in all, which can be most of a low barrier, and rev-vdW-DF2 a third of that. On the chalcogenides that turns the relaxations' noise into up to 0.01 eV, or all of helium's well. ", "definitions": "Energies count from the free, relaxed gas and the empty sheet, unless they say otherwise. The path runs from above the sheet to below it. A height is that of the gas's centre of mass over the sheet's middle plane, as that lies about the opening. A well is a minimum in which the gas is whole, and none of its atoms lies within 1.2 times their covalent radii's sum of one of the sheet's. A minimum that fails that test counts as bonded, but for a noble gas's. The energy that is simply called the well's is that of the lowest before the path's first hump, or where the faces are alike, of any deeper one after its last, whose mirror image would come first. One within the opening is any between the first and last humps, and can lie outside the sheet. The contacts are the shortest, and the tightest for the atoms' covalent radii, and needn't be whole shells. An element's widening is the mean move, away from the gas and within the sheet's plane, of its atom that is nearest to the gas and any up to 0.3 Å further. A tilt is the angle of the molecule's axis from the upward normal.", "empty_sheet": {"cell": "C70H4", "lattice_constant_A": 2.456, "faces_are_alike": true, "widest_straight_channel_radius_to_the_nuclei_A": 1.35, "buckling_A": 1.18, "cell_moment_muB": 0, "about": "It was relaxed from the lowest form that an earlier search, in our DFT code, had found from starts near the plain cut. One whose atoms have hopped to other sites could be lower.", "largest_move_as_the_opening_relaxed_A": 1.49}, "free_gas": {"bonds_A": ["H–H 0.742"], "moment_muB": 0}, "outcome": "The search met a minimum in which the gas has broken, 0.19 eV over the free gas in r²SCAN+rVV10, which includes any change in the sheet's own form. The barrier to that wasn't calculated.", "energies": {"top_over_the_free_gas_eV": {"r²SCAN+rVV10": 2.6, "HSE06+D3(BJ)": 2.62, "rev-vdW-DF2": 2.46, "RPBE+D3(0)": 2.31}, "well_over_the_free_gas_eV": {"r²SCAN+rVV10": -0.059, "HSE06+D3(BJ)": -0.075, "rev-vdW-DF2": -0.068, "RPBE+D3(0)": -0.079}, "bonded_minimum_over_the_free_gas_eV": {"r²SCAN+rVV10": 0.19, "HSE06+D3(BJ)": 0.046, "rev-vdW-DF2": 0.256, "RPBE+D3(0)": 0.238}, "top_over_the_well_eV": {"r²SCAN+rVV10": 2.66, "HSE06+D3(BJ)": 2.7, "rev-vdW-DF2": 2.52, "RPBE+D3(0)": 2.39}}, "agreement": {"top_over_the_free_gas": "The 4 functionals span 0.31 eV (12% of r²SCAN+rVV10's value), and agree on the sign.", "well_over_the_free_gas": "The 4 functionals span 0.020 eV (34% of r²SCAN+rVV10's value), and agree on the sign."}, "the_gas's_vibrations_per_cm": {"about": "Harmonic, with the sheet held still, and negative where imaginary. Those under about 100 are within the noise.", "free": [4417], "at_the_top": [165, 728, 954, 1049, 4235], "along_the_path": -465}, "what_zero_point_energy_would_add_to_the_top_eV": 0.168, "rates": {"about": "Passages a second through one opening, from the gas at 1 bar, by harmonic transition-state theory with no tunnelling: the prefactor times exp(−top/kT). The prefactor has the ideal gas's free energy, and its vibrations and zero-point energy, free and at the top, with the sheet held still and soft or imaginary modes taken as at least 50 cm⁻¹. It counts one saddle, however many alike there are, and assumes that the opening is empty, so it's rough, by a factor of ten or more. A method whose rate would exceed that at which the gas arrives at the channel is left out.", "at_25_C": {"the_gas's_entropy_J_per_mol_K": 130, "log10_of_arrivals_per_s": 8.8, "log10_of_the_prefactor_per_s": 4.9, "log10_of_the_rate_per_s": {"r²SCAN+rVV10": -39.0, "HSE06+D3(BJ)": -39.3, "rev-vdW-DF2": -36.6, "RPBE+D3(0)": -34.1}, "spread_in_decades": 5.2}, "at_400_C": {"the_gas's_entropy_J_per_mol_K": 154, "log10_of_arrivals_per_s": 8.6, "log10_of_the_prefactor_per_s": 6.1, "log10_of_the_rate_per_s": {"r²SCAN+rVV10": -13.4, "HSE06+D3(BJ)": -13.5, "rev-vdW-DF2": -12.3, "RPBE+D3(0)": -11.2}, "spread_in_decades": 2.3}}, "well_before_the_top": {"height_A": 2.51, "from_the_axis_A": 1.63, "tilt_degrees": 90, "own_bonds_A": ["H–H 0.744"], "closest_contacts_A": ["H to H 2.67", "H to H 2.68", "H to C 3.18", "H to C 3.19", "H to C 3.29", "H to C 3.31"], "bader_charge_e": 0.0, "largest_move_of_a_sheet_atom_A": 0.01, "cell_moment_muB": 0}, "bonded_minimum": {"height_A": 0.04, "from_the_axis_A": 0.73, "tilt_degrees": 45, "own_bonds_A": ["H–H 2.852"], "closest_contacts_A": ["H to C 1.08", "H to C 1.10"], "bader_charge_e": 0.02, "largest_move_of_a_sheet_atom_A": 1.79, "cell_moment_muB": 0}, "top_of_the_path": {"height_A": 0.0, "from_the_axis_A": 0.0, "tilt_degrees": 87, "own_bonds_A": ["H–H 0.739"], "closest_contacts_A": ["H to C 1.88", "H to C 1.89", "H to C 2.04", "H to C 2.05", "H to H 1.63", "H to H 1.63"], "bader_charge_e": 0.0, "widening_A": {"C": 0.06, "H": 0.19}, "largest_move_of_a_sheet_atom_A": 0.53, "cell_moment_muB": 0, "energy_of_deforming_the_sheet_alone_eV": 1.04}, "path": {"about": "In r²SCAN+rVV10 on the quicker settings and the coarser mesh, with the smearing's entropy. Here energies count from the first image, in which the gas is already near the sheet, at about -0.02 eV from the free gas. The images include the saddles that were climbed. The others are only roughly relaxed, on springs, and can lie a few per cent over those. Of two humps that mirror each other only one was climbed.", "images_height_A": [4.09, 3.56, 3.03, 2.49, 2.05, 1.7, 1.18, 0.78, 0.38, 0.0, -0.38, -0.79, -1.22, -1.67, -2.09, -2.5, -3.03, -3.56, -4.09], "images_eV": [0.0, -0.01, -0.03, -0.04, 0.0, 0.18, 0.75, 1.61, 2.37, 2.6, 2.36, 1.55, 0.73, 0.19, -0.01, -0.04, -0.03, -0.01, 0.0], "images_tilt_degrees": [90, 90, 90, 90, 78, 64, 40, 49, 68, 87, 67, 55, 38, 59, 84, 89, 89, 89, 89], "saddles": [{"height_A": 0.0, "eV": 2.6}]}, "structures": {"about": "Cartesian positions in Å, from r²SCAN+rVV10, of the guest and then of 24 of the sheet's atoms about its way.", "cell": [[14.737, 0.0, 0.0], [-7.368, 12.762, 0.0], [0.0, 0.0, 14.0]], "empty": ["C -1.83 2.49 0.25", "C -0.62 1.86 0.59", "C -1.84 3.91 0.17", "C 0.62 -1.86 -0.59", "C 1.83 -2.49 -0.25", "C 1.92 0.40 0.59", "C 3.07 -0.34 0.25", "C 0.61 2.52 0.53", "C 1.87 1.79 0.53", "C 0.62 3.92 0.31", "C 3.05 -1.76 0.00", "C 3.08 2.50 0.31", "C -4.30 -0.36 -0.17", "C -3.08 -2.50 -0.31", "C -3.07 0.34 -0.25", "C -1.92 -0.40 -0.59", "C -3.05 1.76 0.00", "C -0.62 -3.92 -0.31", "C -1.87 -1.79 -0.53", "C -0.61 -2.52 -0.53", "H -1.03 0.14 -0.87", "H -0.64 0.82 0.87", "H 1.03 -0.14 0.87", "H 0.64 -0.82 -0.87"], "well_before_the_top": ["H -1.16 -1.23 2.50", "H -0.51 -1.58 2.51", "C -1.83 2.49 0.25", "C -0.61 1.86 0.59", "C -1.84 3.91 0.17", "C 0.62 -1.87 -0.59", "C 1.83 -2.49 -0.25", "C 1.92 0.40 0.59", "C 3.07 -0.34 0.25", "C 0.61 2.52 0.53", "C 1.87 1.79 0.53", "C 0.62 3.92 0.31", "C 3.05 -1.76 0.00", "C 3.09 2.50 0.31", "C -4.30 -0.36 -0.17", "C -3.09 -2.50 -0.31", "C -3.07 0.34 -0.25", "C -1.92 -0.40 -0.59", "C -3.05 1.76 0.00", "C -0.62 -3.92 -0.31", "C -1.87 -1.79 -0.54", "C -0.61 -2.52 -0.54", "H -1.03 0.14 -0.87", "H -0.64 0.82 0.86", "H 1.03 -0.14 0.86", "H 0.64 -0.82 -0.87"], "bonded_minimum": ["H 0.99 -0.13 0.98", "H -0.30 1.42 -1.05", "C -1.86 2.48 -0.11", "C -0.55 1.76 -0.03", "C -1.86 3.88 -0.01", "C 0.59 -1.86 -0.53", "C 1.80 -2.48 -0.21", "C 1.94 0.39 1.00", "C 3.07 -0.37 0.35", "C 0.66 2.51 0.36", "C 1.85 1.84 0.59", "C 0.63 3.92 0.23", "C 3.03 -1.74 0.02", "C 3.08 2.52 0.48", "C -4.33 -0.37 -0.26", "C -3.11 -2.52 -0.31", "C -3.10 0.32 -0.46", "C -1.98 -0.46 -0.78", "C -3.06 1.76 -0.29", "C -0.64 -3.93 -0.28", "C -1.91 -1.83 -0.59", "C -0.64 -2.53 -0.52", "H -1.11 0.00 -1.19", "H -0.68 0.85 0.56", "H 2.23 0.43 2.07", "H 0.61 -0.80 -0.75"], "top_of_the_path": ["H -0.24 0.28 -0.02", "H 0.23 -0.29 0.02", "C -1.84 2.49 0.32", "C -0.66 1.91 0.84", "C -1.84 3.91 0.19", "C 0.66 -1.91 -0.84", "C 1.84 -2.49 -0.32", "C 1.98 0.38 0.84", "C 3.08 -0.35 0.32", "C 0.60 2.52 0.74", "C 1.88 1.78 0.74", "C 0.62 3.91 0.40", "C 3.05 -1.76 0.00", "C 3.08 2.49 0.40", "C -4.30 -0.36 -0.19", "C -3.08 -2.49 -0.40", "C -3.08 0.35 -0.32", "C -1.98 -0.38 -0.84", "C -3.05 1.76 0.00", "C -0.62 -3.91 -0.40", "C -1.88 -1.78 -0.73", "C -0.60 -2.52 -0.74", "H -1.21 0.18 -1.34", "H -0.77 0.97 1.36", "H 1.21 -0.18 1.34", "H 0.77 -0.97 -1.36"]}, "run_times": ["r²SCAN+rVV10 relaxations of the perfect sheet's unit in VASP, at eight lattice constants (2 atoms): 292 s on 8 vCPUs (AMD EPYC).", "r²SCAN+rVV10 relaxation in VASP, with any trials of other spin states, 6 runs (74 to 76 atoms): 824 to 1,525 s each on 16 vCPUs (AMD EPYC, Intel Xeon).", "r²SCAN+rVV10 relaxation in VASP, with any trials of other spin states (2 atoms): 126 s on 8 vCPUs (AMD EPYC).", "a search for resting places and paths, by the learned potential PET-MAD-S 1.6 (76 atoms): 532 s on 8 vCPUs (AMD EPYC).", "r²SCAN+rVV10 relaxation of one image across its path, in VASP, 19 runs (76 atoms): 220 to 1,635 s each on 16 vCPUs (AMD EPYC, Intel Xeon).", "r²SCAN+rVV10 search for a saddle in VASP, with the guest's vibrations and any trials of other spin states there (76 atoms): 5,599 s on 16 vCPUs (AMD EPYC).", "single points in VASP, with any trials of other spin states, by r²SCAN+rVV10, rev-vdW-DF2, RPBE+D3(0), 4 runs (74 to 76 atoms): 3,405 to 4,827 s each on 16 vCPUs (AMD EPYC, Intel Xeon).", "single points in VASP, with any trials of other spin states, by r²SCAN+rVV10, HSE06+D3(BJ), 4 runs (74 to 76 atoms): 1,602 to 3,020 s each on 32 vCPUs (AMD EPYC, Intel Xeon).", "single points in VASP, with any trials of other spin states, by r²SCAN+rVV10 (74 atoms): 2,557 s on 16 vCPUs (AMD EPYC).", "the guest's vibrations by finite differences, in r²SCAN+rVV10, in VASP (2 atoms): 444 s on 8 vCPUs (Intel Xeon).", "single points in VASP, with any trials of other spin states, by r²SCAN+rVV10, rev-vdW-DF2, RPBE+D3(0) (2 atoms): 145 s on 8 vCPUs (Intel Xeon).", "single points in VASP, with any trials of other spin states, by r²SCAN+rVV10, HSE06+D3(BJ) (2 atoms): 103 s on 8 vCPUs (Intel Xeon).", "single points in VASP, with any trials of other spin states, by r²SCAN+rVV10 (2 atoms): 59 s on 8 vCPUs (Intel Xeon)."]}